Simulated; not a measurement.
{"material": "P-6m2 MoC(11-20) on Fm-3m Co(111)", "family": "joints between two conductors", "design": {"substrate": "Co Fm-3m", "film": "MoC", "fit": 1}, "method": "One abrupt interface between two stoichiometric slabs in vacuum, at 0 K, with the film strained to the substrate. Indices are on the axes of each space group's standard setting. Each crystal was relaxed beforehand in r²SCAN+rVV10 in VASP. The learned potential PET-MAD ranked its faces and endings, and with D3 chose the arrangement, and but for magnetic metals and some other magnets set the film's thinning and inner displacements and each slab's far face, which DFT holds as they are. r²SCAN+rVV10 in our DFT code (PAW, 480 eV, dipole correction) relaxed up to 6 Å on each side of the interface, and the same atoms of each slab alone, for up to three pairs of endings. The values are those of the pair with the highest work of separation less the cost of its two cuts, which is the potential's less what the bare slabs gain in DFT.", "check_against_measurements": {"summary": "The works were compared with published values for 30 pairs. The 6 pairs of solid elements, whose values rest on estimated surface energies, were 0.27 J/m² off (root mean square), but the 24 of a metal on a carbide, nitride or boride, mostly measured as liquid drops and then raised by 28% (the median by which the solid metals' calculated surface energies exceed their liquids' measured surface tensions), were 1.3 J/m² too high on average, and their differences hardly beat predicting none (1.15 against 1.26 J/m²). The work functions of 41 faces, nearly all of elements, were 0.31 eV off, and 0.11 eV too low on average. Works between other compounds, and the distance, are unchecked. About a fifth of the library was added after this comparison: most of its magnets, ordered alloys and semimetals, every crystal of over 24 atoms, and those with Pr, Nd or a noble gas.", "properties": {"work of separation": {"bar": "missed, with an error in a change of 1.18 J/m², against a bar of 0.45 and 1.44 for predicting no change", "least_change_taken_as_resolved": "1.45 J/m²"}, "contact potential": {"bar": "missed, with an error in a change of 0.41 eV, against a bar of 0.30 and 0.82 for predicting no change", "least_change_taken_as_resolved": "0.45 eV"}}}, "warnings": ["Nothing tests how far the two crystals would react in time, or whether this interface could be grown. Other faces, endings or oxygen contents can give very different values."], "substrate": {"formula": "Co", "space_group": "Fm-3m", "lattice_lengths_A": [3.502, 3.502, 3.502], "face": "(111)", "cells_in_the_ending": 1, "outer_planes_before_relaxing": "Co, Co at 2.0 Å", "bare_work_function_eV": 5.18}, "film": {"formula": "MoC", "space_group": "P-6m2", "lattice_lengths_A": [2.909, 2.909, 2.82], "face": "(11-20)", "cells_in_the_ending": 1, "outer_planes_before_relaxing": "MoC, MoC at 1.5 Å, MoC at 2.9 Å", "on_the_relaxed_bare_face": "each element's outermost atom lies at a depth of 0.0 Å for Mo and 0.1 Å for C", "note": "The lattice lengths are the unstrained crystal's, and the bare levels the strained film's.", "bare_work_function_eV": 4.28}, "fit": "3 cells of MoC(11-20) on 8 of Co(111), with [1-100] along [10-1], in 42.5 Å² and 96 atoms; the film is strained by +1.4% and −1.7% in the plane and +0.1% along its normal", "values": {"work_of_separation_J_per_m2": 4.22, "shortest_distance_across_A": 1.97, "contact_potential_eV": -0.9}, "standard_errors": {}, "definitions": {"work_of_separation_J_per_m2": "The energy to part the interface into two relaxed slabs, with the film still strained.", "shortest_distance_across_A": "The shortest distance between an atom of the substrate and one of the film.", "contact_potential_eV": "The film's work function less the substrate's, on the bare faces that join."}, "search": ["the learned potential PET-MAD, with D3's dispersion, relaxed 32 placings, and has a work of separation of 4.43 J/m² for this one", "MoC ends, before relaxing and in one cell of its face, in MoC, MoC at 1.5 Å, MoC at 2.9 Å", "the potential has no spin, and was given Ni in place of Co", "in the search, ferromagnetic Co kept its bulk's structure throughout"], "other_endings": [], "bonding": "shortest distance across 1.97 Å (C–Co, the film's atom first); contacts within 1.17 times their covalent radii and 0.7 Å of both atoms' shortest: C–Co 14.1 per nm² at 1.97–2.29 Å, Mo–Co 21.2 per nm² at 2.34–2.79 Å", "structure": {"cell_A": [[4.953, 0.0, 0.0], [0.0, 8.579, 0.0], [0.0, 0.0, 35.84]], "symbols": "Co Co Co Co Co Co Co Co Co Co Co Co Co Co Co Co Co Co Co Co Co Co Co Co Co Co Co Co Co Co Co Co Co Co Co Co Co Co Co Co Co Co Co Co Co Co Co Co Mo C Mo C Mo C Mo C Mo C Mo C Mo C Mo C Mo C Mo C Mo C Mo C Mo C Mo C Mo C Mo C Mo C Mo C Mo C Mo C Mo C Mo C Mo C Mo C", "substrate_atoms": 48, "positions_from_the_learned_potential_A": [[1.24, 0.71, 6.88], [0.0, 1.43, 8.9], [0.0, 0.0, 10.92], [1.24, 0.71, 12.94], [0.0, 1.43, 14.96], [0.0, 0.0, 16.99], [3.71, 0.71, 6.88], [2.48, 1.43, 8.9], [2.48, -0.0, 10.92], [3.71, 0.71, 12.94], [2.48, 1.43, 14.96], [2.48, -0.0, 16.99], [2.48, 2.86, 6.88], [1.24, 3.57, 8.9], [1.24, 2.14, 10.92], [2.48, 2.86, 12.94], [1.24, 3.57, 14.96], [1.24, 2.14, 16.99], [1.24, 5.0, 6.88], [0.0, 5.72, 8.9], [0.0, 4.29, 10.92], [1.24, 5.0, 12.94], [0.0, 5.72, 14.96], [0.0, 4.29, 16.99], [0.0, 2.86, 6.88], [3.71, 3.57, 8.9], [3.71, 2.14, 10.92], [0.0, 2.86, 12.94], [3.71, 3.57, 14.96], [3.71, 2.14, 16.99], [3.71, 5.0, 6.88], [2.48, 5.72, 8.9], [2.48, 4.29, 10.92], [3.71, 5.0, 12.94], [2.48, 5.72, 14.96], [2.48, 4.29, 16.99], [2.48, 7.15, 6.88], [1.24, 7.86, 8.9], [1.24, 6.43, 10.92], [2.48, 7.15, 12.94], [1.24, 7.86, 14.96], [1.24, 6.43, 16.99], [0.0, 7.15, 6.88], [3.71, 7.86, 8.9], [3.71, 6.43, 10.92], [0.0, 7.15, 12.94], [3.71, 7.86, 14.96], [3.71, 6.43, 16.99], [4.0, 0.7, 28.96], [2.57, 2.13, 28.85], [1.6, 0.7, 27.61], [4.91, 2.13, 27.61], [4.06, 0.7, 26.15], [2.4, 2.13, 26.15], [1.58, 0.71, 24.71], [4.88, 2.13, 24.7], [4.06, 0.71, 23.22], [2.4, 2.13, 23.25], [1.58, 0.71, 21.81], [4.86, 2.13, 21.76], [4.05, 0.71, 20.29], [2.41, 2.13, 20.34], [1.52, 0.7, 18.98], [4.9, 2.13, 18.8], [4.0, 3.56, 28.96], [2.57, 4.99, 28.85], [1.6, 3.56, 27.61], [4.91, 4.99, 27.61], [4.06, 3.56, 26.15], [2.4, 4.99, 26.15], [1.58, 3.57, 24.71], [4.88, 4.99, 24.7], [4.06, 3.56, 23.22], [2.41, 4.99, 23.25], [1.58, 3.56, 21.81], [4.87, 4.98, 21.79], [4.05, 3.55, 20.3], [2.45, 4.98, 20.38], [1.52, 3.56, 18.98], [0.0, 4.97, 18.95], [4.0, 6.42, 28.96], [2.57, 7.85, 28.85], [1.6, 6.42, 27.61], [4.91, 7.85, 27.61], [4.06, 6.42, 26.15], [2.4, 7.85, 26.15], [1.58, 6.42, 24.71], [4.88, 7.85, 24.7], [4.06, 6.42, 23.23], [2.41, 7.85, 23.25], [1.59, 6.42, 21.84], [4.87, 7.86, 21.78], [4.08, 6.42, 20.31], [2.44, 7.86, 20.37], [1.58, 6.42, 19.06], [0.0, 7.86, 18.94]], "relaxed_positions_A": [[1.24, 0.71, 6.88], [0.0, 1.43, 8.9], [0.0, 0.0, 10.92], [1.24, 0.74, 12.93], [-0.05, 1.4, 15.02], [-0.0, -0.06, 17.02], [3.71, 0.71, 6.88], [2.48, 1.43, 8.9], [2.48, 0.0, 10.92], [3.71, 0.7, 12.96], [2.47, 1.45, 14.99], [2.56, -0.01, 16.9], [2.48, 2.86, 6.88], [1.24, 3.57, 8.9], [1.24, 2.14, 10.92], [2.49, 2.86, 12.95], [1.24, 3.57, 14.97], [1.18, 2.18, 16.92], [1.24, 5.0, 6.88], [0.0, 5.72, 8.9], [0.0, 4.29, 10.92], [1.24, 5.0, 12.93], [-0.02, 5.69, 14.95], [-0.01, 4.36, 17.03], [0.0, 2.86, 6.88], [3.71, 3.57, 8.9], [3.71, 2.14, 10.92], [0.01, 2.85, 12.96], [3.74, 3.53, 15.0], [3.68, 2.19, 17.38], [3.71, 5.0, 6.88], [2.48, 5.72, 8.9], [2.48, 4.29, 10.92], [3.74, 4.97, 12.9], [2.53, 5.67, 14.82], [2.52, 4.4, 16.87], [2.48, 7.15, 6.88], [1.24, 7.86, 8.9], [1.24, 6.43, 10.92], [2.47, 7.15, 12.91], [1.21, 7.92, 14.86], [1.46, 6.5, 16.62], [0.0, 7.15, 6.88], [3.71, 7.86, 8.9], [3.71, 6.43, 10.92], [-0.0, 7.14, 12.92], [3.72, 7.79, 14.97], [3.97, 6.44, 17.56], [3.97, 0.7, 28.97], [2.54, 2.12, 28.86], [1.57, 0.7, 27.62], [4.89, 2.12, 27.62], [4.03, 0.7, 26.15], [2.37, 2.13, 26.15], [1.56, 0.7, 24.72], [4.86, 2.13, 24.71], [4.03, 0.7, 23.25], [2.38, 2.13, 23.27], [1.56, 0.7, 21.83], [4.85, 2.13, 21.79], [4.03, 0.7, 20.31], [2.39, 2.13, 20.39], [1.53, 0.69, 19.0], [4.95, 2.13, 18.88], [3.97, 3.56, 28.97], [2.54, 4.98, 28.86], [1.57, 3.56, 27.62], [4.89, 4.98, 27.62], [4.03, 3.56, 26.15], [2.37, 4.99, 26.15], [1.56, 3.56, 24.72], [4.86, 4.99, 24.71], [4.03, 3.56, 23.25], [2.38, 4.99, 23.27], [1.56, 3.56, 21.83], [4.85, 4.98, 21.8], [4.04, 3.56, 20.31], [2.4, 4.99, 20.38], [1.55, 3.56, 19.01], [-0.03, 5.02, 18.95], [3.97, 6.42, 28.97], [2.54, 7.84, 28.86], [1.57, 6.42, 27.62], [4.89, 7.84, 27.62], [4.03, 6.42, 26.15], [2.37, 7.85, 26.15], [1.56, 6.42, 24.72], [4.86, 7.85, 24.71], [4.03, 6.42, 23.25], [2.38, 7.85, 23.26], [1.56, 6.42, 21.82], [4.85, 7.86, 21.8], [4.04, 6.42, 20.34], [2.39, 7.84, 20.37], [1.56, 6.41, 18.96], [-0.04, 7.82, 18.95]], "largest_force_eV_per_A": 0.058}, "run_times": ["structure search with the learned potential PET-MAD and D3 (96 atoms): 147 s on 16 vCPUs (AMD EPYC).", "r²SCAN+rVV10 relaxation of a slab in our DFT code, 3 runs (48 to 96 atoms): 53 to 1,464 s each on 16 vCPUs (AMD EPYC, Intel Xeon).", "r²SCAN+rVV10 single point of a slab in our DFT code (96 atoms): 4,331 s on 16 vCPUs (AMD EPYC).", "r²SCAN+rVV10 single point of a slab in our DFT code, 2 runs (48 atoms): 26 to 45 s each on 16 vCPUs (AMD EPYC)."]}